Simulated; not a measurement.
{"formula": "KTl2MoF6", "space_group": "Fm-3m", "property": "band gap", "method": {"name": "HSE06, without phonons or spin–orbit coupling", "program": "dft", "known_error": "In our one test on a magnet of a 4d or 5d metal HSE06's gap was about 2 eV wider than the measured one, and in 44 magnetic insulators of 3d metals it missed by 0.7 eV on average."}, "notes": ["Those differ slightly, which adds to the error of any difference between the runs, and can by itself fail a check.", "Spin–orbit coupling, which is left out, may narrow this gap.", "In our tests on 202 insulators with thallium, it took 0.15 eV off the gap in the median, and up to 1.0.", "An atomic sphere holds only a third to three quarters of a 4d or 5d ion's spin.", "The remaining notes are on the crystal's structure and ground state.", "The gap in r²SCAN+U may be too narrow, but a U on Mo or W can also open a gap in a crystal that is really a metal.", "r²SCAN+U can choose the wrong magnetic order, or give one to a crystal that really has none."], "caution": "The crystal's structure or ground state is in some doubt; see the notes after the results.", "values": {"band_gap_eV": 2.33, "gap_type": "direct", "valence_top_at": "X", "conduction_bottom_at": "X", "least_direct_gap_eV": 2.33, "band_gap_with_spin_orbit_eV": null, "sizes_of_the_largest_moments_within_atomic_spheres_μB": {"Mo": 1.72}}, "structure": {"cell": {"a": 9.056}, "sites": [["K", "4a", 0, 0, 0], ["Tl", "8c", 0.25, 0.25, 0.25], ["Mo", "4b", 0.5, 0.5, 0.5], ["F", "24e", 0.2731, 0, 0]], "relaxed_in": "r²SCAN+U (U = 2.7 eV on Mo)", "starting_structure": "a measured one from the Crystallography Open Database"}, "ground_state": {"method": "r²SCAN+U", "program": "dft", "energy_above_hull_meV_per_atom": 14, "band_gap_eV": 2.39, "band_gap_with_spin_orbit_eV": 2.09, "magnetic_order": "ferromagnetic", "kind_of_order_is_decided_in_this_method": false}, "notes_on_the_results": {"notes": ["Both edges belong to the majority spin.", "HSE06 with spin–orbit coupling isn't set up here for magnets. The change that the coupling makes in r²SCAN+U would leave a gap of 2.04 eV, but what it does to this partly filled shell there needn't hold in HSE06.", "The remaining notes are on the crystal's structure and ground state.", "The magnetic order is undecided, since the lowest states are too close to rank with confidence."]}, "run_times": {"this_property": ["HSE06 single point (10 atoms, 4×4×4 k-mesh, spin-polarised): 11 s on 16 vCPUs (AMD EPYC).", "PBEsol+U single point (10 atoms, 16 k-points, spin-polarised): 6 s on 4 vCPUs (AMD EPYC).", "HSE06 single point (10 atoms, 4×4×4 k-mesh, spin-polarised): 26 s on 16 vCPUs (AMD EPYC).", "Together these used 10 vCPU-minutes."]}}